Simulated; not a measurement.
{"material": "Ge/ZnSe₀.₈₇₅Te₀.₁₂₅ on GaAs(110)", "family": "junctions between semiconductors of different families", "design": {"substrate": "GaAs", "face": "110", "first": "Ge", "second": "ZnSe0.875Te0.125"}, "junction": "Ge/ZnSe₀.₈₇₅Te₀.₁₂₅ on GaAs(110)", "substrate": "GaAs", "face": "110", "method": "VASP. Each layer is strained to the substrate's lattice and relaxed in r²SCAN+rVV10. Its band edges are HSE06's, plus the shift that spin–orbit coupling gives the valence edge in r²SCAN. A superlattice of the two, relaxed in r²SCAN, lines them up. An alloy's conduction edge is the centre of its lowest unfolded valley. Its valence edge comes from the centre of its cell's three top levels, split again by the standard three-band formula, with its parents' calculated splitting under this strain and the cell's own strength of spin–orbit coupling.", "check_against_measurements": {"summary": "Against 14 measured junctions between families, the barrier for holes missed by 0.38 eV on average and by up to 0.75. Ten have germanium or its tin alloy as one side, six of them from one laboratory, and all ten steps came out too large in size. Only two join a III–V to a II–VI, and both came out about 0.2 eV too small. The other two, with silicon and copper chloride, came out 0.6 eV too small, and silicon-rich layers were left out of these rules after that was seen. Ten were measured on (001), where the offset depends on the interface's make-up, and all were calculated on (110). Barriers for electrons missed by 0.34 on average, their changes were no better than predicting none, and the gaps weren't scored.", "properties": {"barrier for holes": {"bar": "missed, with values 0.38 eV off on average against a bar of 0.34, though its error in a change is 0.17 where predicting no change has 0.49", "least_change_taken_as_resolved": "0.65 eV"}}, "failed": {"barrier for electrons": "an error in a change of 0.34 eV, against a bar of 0.17 and 0.33 for predicting no change"}}, "limits": "The atoms are at rest and the interfaces abrupt. Each layer is taken as coherent and uniform, whether or not it could be grown so. This method's gaps are mostly too small, by up to about 0.3 eV in cubic III–V compounds, 0.5 in cubic II–VI ones and 0.9 in ZnO, so it can close a narrow gap that is really open. Real interfaces between families mix and dope each other, which is left out. Against the centre of the top levels in cells of 256 atoms, in r²SCAN without spin–orbit coupling, an alloy's valence edge was mostly within 0.04 eV, but up to 0.12 too low in alloys of very unlike anions, whose highest, partly localised level lay up to 0.18 above it. The small cell also mixes the valleys, so the conduction edge can lie 0.3 eV above the cell's lowest level, and is then uncertain by about 0.1.", "definition": "A barrier is the step in energy that a carrier meets in passing from the first layer into the second, as the mean of the superlattice's two interfaces. For electrons it is the second layer's conduction edge less the first's, and for holes the first layer's valence edge less the second's.", "barriers_eV": {"HSE06": {"electrons": 0.09, "holes": 1.335}, "HSE06 with spin–orbit coupling": {"electrons": 0.09, "holes": 1.281}}, "alignment_as_calculated": "of type I, with both carriers in the first layer, though its smaller barrier is near enough to zero for the method's error to change the type", "first_layer": {"material": "Ge", "cell": "four atoms", "unstrained_a_by_Vegards_law_A": 5.65, "mean_strain_in_plane_percent": 0.02, "strain_along_growth_axis_percent": 0.04, "mean_tensile_stress_in_plane_GPa": -0.0, "mean_bond_lengths_A": {"Ge–Ge": 2.447}, "band_gap_eV": {"HSE06": 0.806, "HSE06 with spin–orbit coupling": 0.711}, "HSE06_valleys_above_conduction_edge_eV": {"L": [0.0, 0.0, -0.0, -0.0], "Γ": [0.08], "Δ": [0.24, 0.24, 0.24], "X": [0.44, 0.44, 0.44]}, "r2SCAN_splitting_of_top_two_valence_bands_eV": 0.002, "structure_before_relaxing": {"cell_A": [[3.996, 0.0, 0.0], [0.0, 5.651, 0.0], [0.0, 0.0, 3.995]], "symbols": ["Ge", "Ge", "Ge", "Ge"], "positions_A": [[0.0, 0.0, 0.999], [0.0, 1.413, 2.996], [1.998, 2.826, 2.996], [1.998, 4.238, 0.999]]}, "structure_after_relaxing": {"cell_A": [[3.996, 0.0, 0.0], [0.0, 5.651, 0.0], [0.0, 0.0, 3.997]], "symbols": ["Ge", "Ge", "Ge", "Ge"], "positions_A": [[0.0, 0.0, 0.999], [-0.0, 1.413, 2.998], [1.998, 2.826, 2.998], [1.998, 4.238, 0.999]]}}, "second_layer": {"material": "ZnSe0.875Te0.125", "cell": "one special quasirandom structure of 32 atoms", "unstrained_a_by_Vegards_law_A": 5.702, "mean_strain_in_plane_percent": -0.89, "strain_along_growth_axis_percent": 0.71, "mean_tensile_stress_in_plane_GPa": -1.1, "mean_bond_lengths_A": {"Zn–Se": 2.445, "Zn–Te": 2.575}, "band_gap_eV": {"HSE06": 2.231, "HSE06 with spin–orbit coupling": 2.082}, "HSE06_valleys_above_conduction_edge_eV": {"Γ": [0.0], "L": [1.19, 1.19, 1.06, 1.06], "X": [1.32, 1.32, 1.24], "Δ": [1.43, 1.42, 1.34]}, "splitting_of_top_two_valence_bands_from_its_parents_under_this_strain_eV": 0.062, "small_cells_own_highest_level_above_the_valence_edge_eV": 0.014, "structure_before_relaxing": {"cell_A": [[7.992, 0.0, 0.0], [0.0, 11.302, 0.0], [0.0, 0.0, 8.107]], "symbols": ["Zn", "Se", "Zn", "Se", "Zn", "Se", "Zn", "Se", "Zn", "Se", "Zn", "Se", "Zn", "Se", "Zn", "Se", "Zn", "Se", "Zn", "Se", "Zn", "Te", "Zn", "Se", "Zn", "Se", "Zn", "Se", "Zn", "Se", "Zn", "Te"], "positions_A": [[0.0, 0.0, 1.013], [0.0, 1.413, 3.04], [1.998, 2.826, 3.04], [1.998, 4.238, 1.013], [0.0, 0.0, 5.067], [0.0, 1.413, 7.094], [1.998, 2.826, 7.094], [1.998, 4.238, 5.067], [0.0, 5.651, 1.013], [0.0, 7.064, 3.04], [1.998, 8.476, 3.04], [1.998, 9.889, 1.013], [0.0, 5.651, 5.067], [0.0, 7.064, 7.094], [1.998, 8.476, 7.094], [1.998, 9.889, 5.067], [3.996, 0.0, 1.013], [3.996, 1.413, 3.04], [5.994, 2.826, 3.04], [5.994, 4.238, 1.013], [3.996, 0.0, 5.067], [3.996, 1.413, 7.094], [5.994, 2.826, 7.094], [5.994, 4.238, 5.067], [3.996, 5.651, 1.013], [3.996, 7.064, 3.04], [5.994, 8.476, 3.04], [5.994, 9.889, 1.013], [3.996, 5.651, 5.067], [3.996, 7.064, 7.094], [5.994, 8.476, 7.094], [5.994, 9.889, 5.067]]}, "structure_after_relaxing": {"cell_A": [[7.992, 0.0, 0.0], [0.0, 11.302, 0.0], [0.0, 0.0, 8.121]], "symbols": ["Zn", "Se", "Zn", "Se", "Zn", "Se", "Zn", "Se", "Zn", "Se", "Zn", "Se", "Zn", "Se", "Zn", "Se", "Zn", "Se", "Zn", "Se", "Zn", "Te", "Zn", "Se", "Zn", "Se", "Zn", "Se", "Zn", "Se", "Zn", "Te"], "positions_A": [[0.008, 0.005, 1.02], [0.016, 1.432, 3.027], [1.992, 2.859, 3.037], [1.985, 4.258, 1.035], [0.087, 0.091, 5.074], [0.015, 1.432, 7.126], [1.91, 2.944, 7.114], [1.983, 4.264, 5.057], [0.012, 5.657, 1.023], [0.021, 7.024, 3.03], [1.986, 8.458, 3.042], [1.98, 9.852, 1.03], [-0.001, 5.681, 5.068], [0.017, 7.031, 7.121], [1.998, 8.478, 7.11], [1.974, 9.848, 5.061], [3.992, -0.075, 1.103], [3.983, 1.442, 3.022], [6.003, 2.837, 3.046], [6.007, 4.259, 1.034], [3.901, 0.008, 4.978], [3.984, 1.431, 7.121], [6.083, 2.92, 7.105], [6.009, 4.26, 5.056], [3.984, 5.638, 1.015], [3.976, 7.026, 3.032], [6.007, 8.373, 2.957], [6.014, 9.858, 1.032], [3.997, 5.657, 5.076], [3.976, 7.027, 7.121], [5.99, 8.4, 7.197], [6.011, 9.853, 5.062]]}}, "superlattice_before_relaxing": {"cell_A": [[7.992, 0.0, 0.0], [0.0, 11.302, 0.0], [0.0, 0.0, 32.229]], "symbols": ["Ge", "Ge", "Ge", "Ge", "Ge", "Ge", "Ge", "Ge", "Ge", "Ge", "Ge", "Ge", "Ge", "Ge", "Ge", "Ge", "Ge", "Ge", "Ge", "Ge", "Ge", "Ge", "Ge", "Ge", "Ge", "Ge", "Ge", "Ge", "Ge", "Ge", "Ge", "Ge", "Ge", "Ge", "Ge", "Ge", "Ge", "Ge", "Ge", "Ge", "Ge", "Ge", "Ge", "Ge", "Ge", "Ge", "Ge", "Ge", "Ge", "Ge", "Ge", "Ge", "Ge", "Ge", "Ge", "Ge", "Ge", "Ge", "Ge", "Ge", "Ge", "Ge", "Ge", "Ge", "Zn", "Se", "Zn", "Se", "Zn", "Se", "Zn", "Se", "Zn", "Se", "Zn", "Se", "Zn", "Se", "Zn", "Se", "Zn", "Se", "Zn", "Se", "Zn", "Te", "Zn", "Se", "Zn", "Se", "Zn", "Se", "Zn", "Se", "Zn", "Te", "Zn", "Se", "Zn", "Se", "Zn", "Se", "Zn", "Se", "Zn", "Se", "Zn", "Se", "Zn", "Se", "Zn", "Se", "Zn", "Se", "Zn", "Se", "Zn", "Te", "Zn", "Se", "Zn", "Se", "Zn", "Se", "Zn", "Se", "Zn", "Te"], "positions_A": [[0.0, 0.0, 0.999], [0.0, 1.413, 2.998], [1.998, 2.826, 2.998], [1.998, 4.238, 0.999], [0.0, 0.0, 4.996], [0.0, 1.413, 6.994], [1.998, 2.826, 6.994], [1.998, 4.238, 4.996], [0.0, 0.0, 8.993], [0.0, 1.413, 10.991], [1.998, 2.826, 10.991], [1.998, 4.238, 8.993], [0.0, 0.0, 12.99], [0.0, 1.413, 14.988], [1.998, 2.826, 14.988], [1.998, 4.238, 12.99], [0.0, 5.651, 0.999], [0.0, 7.064, 2.998], [1.998, 8.477, 2.998], [1.998, 9.889, 0.999], [0.0, 5.651, 4.996], [0.0, 7.064, 6.994], [1.998, 8.477, 6.994], [1.998, 9.889, 4.996], [0.0, 5.651, 8.993], [0.0, 7.064, 10.991], [1.998, 8.477, 10.991], [1.998, 9.889, 8.993], [0.0, 5.651, 12.99], [0.0, 7.064, 14.988], [1.998, 8.477, 14.988], [1.998, 9.889, 12.99], [3.996, 0.0, 0.999], [3.996, 1.413, 2.998], [5.994, 2.826, 2.998], [5.994, 4.238, 0.999], [3.996, 0.0, 4.996], [3.996, 1.413, 6.994], [5.994, 2.826, 6.994], [5.994, 4.238, 4.996], [3.996, 0.0, 8.993], [3.996, 1.413, 10.991], [5.994, 2.826, 10.991], [5.994, 4.238, 8.993], [3.996, 0.0, 12.99], [3.996, 1.413, 14.988], [5.994, 2.826, 14.988], [5.994, 4.238, 12.99], [3.996, 5.651, 0.999], [3.996, 7.064, 2.998], [5.994, 8.477, 2.998], [5.994, 9.889, 0.999], [3.996, 5.651, 4.996], [3.996, 7.064, 6.994], [5.994, 8.477, 6.994], [5.994, 9.889, 4.996], [3.996, 5.651, 8.993], [3.996, 7.064, 10.991], [5.994, 8.477, 10.991], [5.994, 9.889, 8.993], [3.996, 5.651, 12.99], [3.996, 7.064, 14.988], [5.994, 8.477, 14.988], [5.994, 9.889, 12.99], [0.008, 0.005, 17.007], [0.016, 1.432, 19.015], [1.992, 2.859, 19.025], [1.985, 4.258, 17.022], [0.087, 0.091, 21.062], [0.015, 1.432, 23.113], [1.91, 2.944, 23.102], [1.983, 4.264, 21.045], [0.012, 5.657, 17.01], [0.021, 7.024, 19.018], [1.986, 8.458, 19.029], [1.98, 9.852, 17.017], [7.99, 5.681, 21.055], [0.017, 7.031, 23.108], [1.998, 8.478, 23.098], [1.974, 9.848, 21.049], [3.992, 11.227, 17.09], [3.983, 1.442, 19.009], [6.003, 2.837, 19.033], [6.007, 4.259, 17.021], [3.901, 0.008, 20.965], [3.984, 1.431, 23.108], [6.083, 2.92, 23.092], [6.009, 4.26, 21.044], [3.984, 5.638, 17.003], [3.976, 7.026, 19.019], [6.007, 8.373, 18.944], [6.014, 9.858, 17.02], [3.997, 5.657, 21.064], [3.976, 7.027, 23.108], [5.99, 8.4, 23.185], [6.011, 9.853, 21.05], [0.008, 0.005, 25.128], [0.016, 1.432, 27.135], [1.992, 2.859, 27.145], [1.985, 4.258, 25.143], [0.087, 0.091, 29.183], [0.015, 1.432, 31.234], [1.91, 2.944, 31.223], [1.983, 4.264, 29.166], [0.012, 5.657, 25.131], [0.021, 7.024, 27.138], [1.986, 8.458, 27.15], [1.98, 9.852, 25.138], [7.99, 5.681, 29.176], [0.017, 7.031, 31.229], [1.998, 8.478, 31.218], [1.974, 9.848, 29.17], [3.992, 11.227, 25.211], [3.983, 1.442, 27.13], [6.003, 2.837, 27.154], [6.007, 4.259, 25.142], [3.901, 0.008, 29.086], [3.984, 1.431, 31.229], [6.083, 2.92, 31.213], [6.009, 4.26, 29.165], [3.984, 5.638, 25.124], [3.976, 7.026, 27.14], [6.007, 8.373, 27.065], [6.014, 9.858, 25.14], [3.997, 5.657, 29.184], [3.976, 7.027, 31.229], [5.99, 8.4, 31.305], [6.011, 9.853, 29.17]]}, "superlattice_after_relaxing": {"cell_A": [[7.992, 0.0, 0.0], [0.0, 11.302, 0.0], [0.0, 0.0, 32.229]], "symbols": ["Ge", "Ge", "Ge", "Ge", "Ge", "Ge", "Ge", "Ge", "Ge", "Ge", "Ge", "Ge", "Ge", "Ge", "Ge", "Ge", "Ge", "Ge", "Ge", "Ge", "Ge", "Ge", "Ge", "Ge", "Ge", "Ge", "Ge", "Ge", "Ge", "Ge", "Ge", "Ge", "Ge", "Ge", "Ge", "Ge", "Ge", "Ge", "Ge", "Ge", "Ge", "Ge", "Ge", "Ge", "Ge", "Ge", "Ge", "Ge", "Ge", "Ge", "Ge", "Ge", "Ge", "Ge", "Ge", "Ge", "Ge", "Ge", "Ge", "Ge", "Ge", "Ge", "Ge", "Ge", "Zn", "Se", "Zn", "Se", "Zn", "Se", "Zn", "Se", "Zn", "Se", "Zn", "Se", "Zn", "Se", "Zn", "Se", "Zn", "Se", "Zn", "Se", "Zn", "Te", "Zn", "Se", "Zn", "Se", "Zn", "Se", "Zn", "Se", "Zn", "Te", "Zn", "Se", "Zn", "Se", "Zn", "Se", "Zn", "Se", "Zn", "Se", "Zn", "Se", "Zn", "Se", "Zn", "Se", "Zn", "Se", "Zn", "Se", "Zn", "Te", "Zn", "Se", "Zn", "Se", "Zn", "Se", "Zn", "Se", "Zn", "Te"], "positions_A": [[-0.005, 0.025, 1.09], [-0.01, 1.575, 2.994], [1.991, 2.98, 3.011], [1.97, 4.314, 0.967], [-0.008, 0.147, 4.996], [-0.006, 1.563, 6.996], [1.991, 2.975, 7.023], [1.994, 4.374, 5.018], [-0.007, 0.146, 8.993], [-0.004, 1.557, 10.991], [1.993, 2.969, 11.013], [1.99, 4.388, 9.017], [-0.004, 0.162, 12.996], [-0.003, 1.446, 15.073], [1.999, 2.833, 14.893], [1.996, 4.399, 13.007], [-0.003, 5.715, 1.147], [-0.011, 7.249, 3.043], [1.986, 8.643, 3.027], [1.985, 9.913, 0.944], [-0.007, 5.783, 5.005], [-0.007, 7.207, 6.998], [1.99, 8.623, 7.018], [1.994, 10.042, 5.026], [-0.006, 5.799, 8.997], [-0.004, 7.206, 10.992], [1.993, 8.619, 11.019], [1.991, 10.034, 9.019], [-0.0, 5.813, 12.994], [-0.004, 7.105, 15.063], [1.997, 8.498, 14.909], [1.995, 10.054, 13.012], [3.991, -0.027, 1.175], [3.991, 1.569, 3.025], [5.986, 2.989, 2.999], [6.012, 4.31, 0.94], [3.988, 0.157, 5.025], [3.988, 1.565, 7.016], [5.986, 2.974, 7.02], [5.983, 4.376, 5.014], [3.99, 0.143, 9.001], [3.991, 1.558, 10.99], [5.989, 2.97, 11.017], [5.988, 4.387, 9.017], [3.994, 0.162, 12.988], [3.999, 1.445, 15.058], [5.993, 2.844, 14.906], [5.991, 4.404, 13.012], [3.988, 5.674, 1.104], [3.991, 7.238, 3.0], [5.99, 8.652, 3.058], [5.997, 9.905, 0.976], [3.988, 5.794, 4.989], [3.988, 7.209, 6.992], [5.987, 8.62, 7.028], [5.981, 10.045, 5.049], [3.989, 5.798, 8.992], [3.991, 7.206, 10.991], [5.99, 8.617, 11.014], [5.988, 10.034, 9.021], [3.991, 5.814, 12.997], [3.999, 7.105, 15.07], [5.994, 8.502, 14.886], [5.991, 10.055, 12.997], [0.008, -0.021, 16.966], [0.024, 1.291, 19.061], [1.999, 2.71, 19.023], [2.002, 4.135, 17.008], [0.09, -0.054, 21.088], [0.02, 1.293, 23.12], [1.92, 2.798, 23.078], [1.993, 4.129, 21.031], [0.009, 5.599, 16.921], [0.031, 6.864, 19.017], [1.996, 8.301, 19.02], [2.002, 9.79, 17.046], [8.001, 5.548, 21.061], [0.027, 6.897, 23.107], [2.01, 8.339, 23.078], [1.978, 9.704, 21.031], [3.998, 11.274, 16.937], [3.985, 1.3, 19.009], [6.007, 2.676, 19.047], [5.994, 4.133, 17.038], [3.909, -0.141, 20.952], [3.991, 1.284, 23.091], [6.085, 2.779, 23.072], [6.02, 4.126, 21.034], [3.992, 5.612, 16.941], [3.981, 6.87, 19.05], [6.01, 8.207, 18.901], [5.998, 9.784, 17.009], [4.009, 5.518, 21.087], [3.986, 6.891, 23.115], [5.999, 8.265, 23.152], [6.019, 9.704, 21.004], [0.022, -0.135, 25.123], [0.02, 1.29, 27.125], [1.998, 2.713, 27.104], [1.991, 4.116, 25.113], [0.086, -0.074, 29.155], [0.015, 1.342, 31.182], [1.896, 2.934, 31.264], [1.989, 4.115, 29.112], [0.02, 5.519, 25.123], [0.027, 6.886, 27.131], [1.993, 8.317, 27.111], [1.992, 9.714, 25.11], [7.995, 5.524, 29.158], [0.012, 6.946, 31.206], [1.996, 8.464, 31.264], [1.977, 9.7, 29.118], [4.005, 11.089, 25.196], [3.991, 1.297, 27.12], [6.011, 2.696, 27.111], [6.014, 4.12, 25.112], [3.906, -0.155, 29.065], [3.98, 1.372, 31.173], [6.094, 2.906, 31.24], [6.012, 4.115, 29.105], [3.989, 5.498, 25.121], [3.985, 6.89, 27.129], [6.014, 8.238, 27.025], [6.026, 9.72, 25.106], [4.002, 5.5, 29.156], [3.974, 6.937, 31.187], [5.982, 8.37, 31.376], [6.012, 9.696, 29.141]]}, "run_times": ["r²SCAN+rVV10 relaxation of a strained layer in VASP, 2 runs (4 to 32 atoms): 121 to 1,683 s each on 16 vCPUs (AMD EPYC).", "r²SCAN and HSE06 levels of a strained layer in VASP, 2 runs (4 to 32 atoms): 413 to 1,566 s each on 16 vCPUs (AMD EPYC).", "r²SCAN levels of a strained layer, without and with spin–orbit coupling, in VASP, 2 runs (4 to 32 atoms): 45 to 868 s each on 16 vCPUs (AMD EPYC).", "r²SCAN relaxation of the superlattice in VASP (128 atoms): 2,645 s on 60 vCPUs (Intel Xeon)."]}